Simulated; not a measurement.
{"defect": "interstitial H", "place": "0.4 Å into the monolayer MoS₂ from interface 2, monolayer MoS₂ over amorphous SiO₂", "stack": "amorphous SiO₂ on monolayer MoS₂", "series": ["interstitial H in a stack of amorphous SiO₂ on monolayer MoS₂, by its depth at interface 2, monolayer MoS₂ over amorphous SiO₂"], "model": "The clean cell has 183 atoms and is 12.7 × 11.0 Å in the plane. It repeats 6 Å of monolayer MoS₂ and 16 Å of amorphous SiO₂, with no vacuum. The periodic stack alternates unstrained monolayer MoS₂ with amorphous SiO₂, whose outermost O atoms are 14 Å apart, across van der Waals gaps. The oxide's faces have 2.9 hydroxyl groups per nm². The oxide was melted and quenched alone, between flat walls, on the learned potential NEP89, and then annealed on the learned potential PET-MAD, while a restraint kept the film from polarising along the normal. This one was chosen from 8 that r²SCAN+rVV10 relaxed, by their energies, gaps, built-in fields and odd coordinations. r²SCAN+rVV10 aged it by keeping whichever of 84 local disturbances lowered it, and relaxed its atoms and its period. It is one model of many possible local structures.", "method": "Plane-wave PAW DFT in our DFT code, with waves that fade out about a cutoff of 510 eV and end at 561, the one k-point (¼, ¼, ¼) and 0.01 eV of Gaussian smearing. The meta-GGA r²SCAN and the screened hybrid HSE06 each relaxed all the atoms, at a fixed lattice. In this stack r²SCAN has rVV10 and HSE06 has D3(BJ), and the others have no dispersion. In the model that corrects for periodic images, the sheet has its bulk crystal's permittivities over one layer's spacing, and a further 0.6 Å of vacuum, with smoothed edges, parts it from the insulator on each side. That width was fitted to the far atoms' potentials in 58 charged states of such stacks with glasses, and in five with h-BN. The learned potential PET-MAD, which knows no charge, relaxed 72 starts near this site and proposed 23 forms. Rough neutral single points, and then the relaxed states' orbitals, suggested which charges could be stable with the Fermi level between about -1.6 and 3.7 eV on HSE06's scale below. No charge past ±4 was tried, nor past ±2 in a cell that differs from the clean one only by an O atom or an added H. r²SCAN relaxed the likeliest forms, and some that were built by rule, with the charge +1, 0 or −1. In each charge that it held, it also relaxed any new form among the lowest two that another learned potential found from those forms and 32 or more distortions. That search had two rounds, whose starts and forms are counted together, repeats included. The second had more and other distortions, and handed up to twice as many forms to r²SCAN. HSE06 relaxed the lowest of them and further starts, with the charge +1, 0 or −1. Each charge's lowest state was then solved again, in every functional, with a free spin and a search for lower electronic states. A charge counts only if it stays at the defect. Its periodic images are removed by this study's own solution of Komsa and Pasquarello's model, with a Gaussian charge and a fitted dipole between layers of calculated permittivity, lined up at the far atoms. As a check, HSE06 relaxed each state again in a cell of twice the area, without that search. A layer's band edges are calculated apart, in the same functional on a k-mesh, and lined up by the potential at its inner atoms. They are the bulk material's, and lack a thin layer's confinement, though a monolayer's are those of the lone sheet. A crystal's have r²SCAN's shift from spin–orbit coupling, which nothing else has, and a glass's lie in the tails of its bands. No energy has vibrations or temperature.", "known_errors": "Against 10 measured levels of dangling bonds at Si and SiC under SiO₂, HSE06 was 0.58 eV off on average (28% of the gap). That failed our check, as it did no better between like cases than predicting no change. On Si its +1/0 levels were on average 0.31 eV too low (28%), and its 0/−1 levels 0.13 eV too high (12%). On SiC those of a C adatom over a second-layer C, which may not be the measured centre, were 2.01 eV too high (62%). Against 46 measured levels of main-group defects in bulk crystals, placed in the middle of such stacks' channels, HSE06 gave a value for 43, and was 0.13 eV off on average (7% of the gap). That missed our marks, but beat predicting no change between like cases. Against 24 measured levels of transition metals placed likewise, HSE06 was 0.18 eV off on average (13% of the gap). That passed our check. Against 9 measured levels in insulators, which are less surely assigned, HSE06 gave a value for 7, and was 0.54 eV off on average (8% of the insulator's calculated gap), mostly too low. That missed our marks, but beat predicting no change between like cases. Against 36 measured valence offsets at insulators, HSE06 was 0.73 eV off on average (36% of their size), mostly too low. That missed our marks, but beat predicting no change between like cases. HSE06's isotropic hyperfine couplings were a median of 22% from 9 measured ones. That missed our marks, but beat predicting no change between like cases. This stack's HSE06 barrier for holes from MoS₂ into amorphous SiO₂, as a mean over its interfaces, is 1.17 eV (30%) under one laboratory's measurement. A 4×4 k-mesh moved r²SCAN's formation energies of seven defects by up to 0.03 eV (about 1%) in a stack on Si that is 12 Å wide, and a Si vacancy's by 0.18 eV (about 5%) in one of 11 Å. The search for forms had one round unless the method says two, and it can miss a lower one, above all in a glass. After one round, a harder search put some charge over 0.1 eV lower in r²SCAN in 18 of 70 random defects, by 0.55 eV on average (19% of those formation energies) and up to 1.3. After two, a third round did so in 8 of 50 others, by 0.47 eV on average (23% of those formation energies) and up to 1.0. A state with fewer than two unpaired electrons had our DFT code's light search for lower electronic states, and its standard one lowered none of 180 such states. In 139 defects, VASP's r²SCAN levels on the same structures differed by 0.02 eV on average (0.8% of the first layer's HSE06 gap).", "notes": ["A cell of twice the area moves HSE06's energy of charge −1 by +0.16 eV, so the values aren't converged to better than that.", "In charge +1 it lies 3.9 Å into the amorphous SiO₂ from interface 2, monolayer MoS₂ over amorphous SiO₂."], "conventions": "Edges, levels and orbitals count from each functional's own valence edge of monolayer MoS₂, where that layer comes nearest to the defect. A formation energy has the Fermi level there, and exchanges atoms with H₂ molecules. Atoms keep their numbers in the clean stack. The near atoms' places count from the defect's centre, with z across the layers. Each is at its periodic image nearest that, so a bond may cross the cell's edge. An IAO charge is an atom's charge in our DFT code's intrinsic atomic orbitals. A distortion leaves out any shift of the whole sheet against the film.", "band_edges_eV": {"HSE06": {"monolayer MoS₂": {"valence": 0.0, "conduction": 2.12}, "amorphous SiO₂": {"valence": -2.77, "conduction": 4.7}}, "HISS": {"monolayer MoS₂": {"valence": 0.0, "conduction": 2.14}, "amorphous SiO₂": {"valence": -3.4, "conduction": 5.14}}, "TASK": {"monolayer MoS₂": {"valence": 0.0, "conduction": 1.76}, "amorphous SiO₂": {"valence": -2.4, "conduction": 6.1}}, "r²SCAN": {"monolayer MoS₂": {"valence": 0.0, "conduction": 1.73}, "amorphous SiO₂": {"valence": -2.14, "conduction": 4.1}}}, "lowest held charges as the Fermi level rises through the gap of monolayer MoS₂": {"HSE06": ["+1", "0", "−1"], "HISS": ["+1", "0", "−1"], "TASK": ["+1", "0", "−1"], "r²SCAN": ["+1", "0", "−1"]}, "charge_transition_levels": [{"charges": "+1/0", "eV": {"HSE06": 1.56, "HISS": 1.56, "TASK": 1.16, "r²SCAN": 1.3}, "against monolayer MoS₂": {"in the gap": ["HSE06", "HISS", "TASK", "r²SCAN"]}, "in_HSE06": {"both_charges_can_be_the_lowest": true, "mass_weighted_distortion_angstrom_root_u": 8.0, "note": "The two charges differ in their bonds, so the distortion and any relaxation energy include that rebonding, which may have a barrier.", "from the edges of monolayer MoS₂, eV": {"over_valence": 1.56, "under_conduction": 0.56}, "from the edges of amorphous SiO₂, eV": {"over_valence": 4.33, "under_conduction": 3.14}, "at the fixed atoms of charge 0": {"vertical_level_eV": 0.66, "relaxation_energy_eV": 0.9}, "eV in a cell of twice the area": 1.52}}, {"charges": "0/−1", "eV": {"HSE06": 1.79, "HISS": 1.9, "TASK": 1.67, "r²SCAN": 1.57}, "against monolayer MoS₂": {"in the gap": ["HSE06", "HISS", "TASK", "r²SCAN"]}, "in_HSE06": {"both_charges_can_be_the_lowest": true, "mass_weighted_distortion_angstrom_root_u": 3.0, "note_on_the_distortion": "Its largest move is H178's, about 6 Å from the defect, and may be a rearrangement of the stack's own. The atoms within 5 Å of the defect give 1.3 Å√u.", "from the edges of monolayer MoS₂, eV": {"over_valence": 1.79, "under_conduction": 0.33}, "from the edges of amorphous SiO₂, eV": {"over_valence": 4.56, "under_conduction": 2.91}, "at the fixed atoms of charge 0": {"vertical_level_eV": 2.16}, "at the fixed atoms of charge −1": {"vertical_level_eV": 1.54, "relaxation_energy_eV": 0.25}, "eV in a cell of twice the area": 1.95}}], "U = E(q+1) + E(q−1) − 2E(q), in eV, by q": {"0": {"HSE06": 0.23, "HISS": 0.33, "TASK": 0.51, "r²SCAN": 0.27}}, "charge_states": [{"charge": "+1", "formation_energy_eV": {"HSE06": -0.11, "HISS": -0.14, "r²SCAN": 0.23}, "in_HSE06": {"net_spin_moment_mu_B": 0, "atoms": [{"atom": "H184", "bonds_angstrom": {"O110": 0.995}, "iao_charge": 0.43}], "new_bonds_angstrom": {"O110–H184": 1.0}, "largest_move_of_a_host_atom_angstrom": {"within 5 Å": 0.88, "beyond": 1.49}, "included_correction_for_periodic_images_eV": 0.24, "near_atoms_angstrom": {"S31": [0.85, -0.55, 1.1], "S34": [-0.73, 2.2, 1.1], "S19": [-2.32, -0.54, 1.1], "Mo41": [0.85, 1.29, 2.64], "Mo29": [-0.74, -1.46, 2.64], "S5": [2.44, 2.21, 1.1], "S47": [-0.73, -3.28, 1.11], "Mo32": [-2.32, 1.29, 2.63], "Mo1": [2.44, -1.46, 2.64], "O143": [-1.86, 1.03, -3.59], "S3": [4.02, -0.54, 1.1], "O139": [2.04, -1.07, -3.51], "S16": [2.43, -3.29, 1.11], "S30": [0.84, -0.55, 4.17], "O105": [0.81, -3.44, -2.88], "S22": [-3.9, 2.21, 1.09], "H184": [1.0, 2.5, -4.3], "O110": [0.04, 2.71, -4.45]}}, "change of HSE06's formation energy in a cell of twice the area, eV": 0.04, "higher_forms_without_the_electronic_search": {"r²SCAN": [{"eV_higher": 0.05, "net_spin_moment_mu_B": 0, "new_bonds_angstrom": {"O135–H184": 0.97}}, {"eV_higher": 0.23, "net_spin_moment_mu_B": 0, "new_bonds_angstrom": {"O150–H184": 1.02}}]}}, {"charge": "0", "formation_energy_eV": {"HSE06": 1.45, "HISS": 1.42, "r²SCAN": 1.53}, "in_HSE06": {"net_spin_moment_mu_B": 1, "atoms": [{"atom": "H184", "bonds_angstrom": {"S31": 1.375}, "iao_charge": 0.1}, {"atom": "Mo1", "bonds_angstrom": {"S30": 2.357, "S2": 2.371, "S15": 2.372, "S16": 2.395, "S3": 2.396, "S31": 2.717}, "iao_charge": 0.41, "iao_charge_in_the_clean_stack": 0.41}], "new_bonds_angstrom": {"S31–H184": 1.38}, "largest_move_of_a_host_atom_angstrom": {"within 5 Å": 0.24, "beyond": 0.09}, "hirshfeld_spins": {"Mo1": 0.69, "S31": 0.11}, "hyperfine_couplings_MHz": [{"atom": "H184", "isotope": "H-1", "isotropic": 204.4, "principal_values": [203.4, 203.9, 206.0]}, {"atom": "S31", "isotope": "S-33", "isotropic": 142.5, "principal_values": [130.6, 143.8, 153.0]}, {"atom": "Mo1", "isotope": "Mo-95", "isotropic": 42.0, "principal_values": [6.3, 36.4, 83.2]}, {"atom": "Mo48", "isotope": "Mo-95", "isotropic": -5.4, "principal_values": [-9.1, -4.9, -2.1]}], "localised_orbitals": [{"eV": 0.62, "spin": "up", "filling": 1.0, "share_on_the_near_atoms": 0.75, "largest_shares": {"Mo1": 0.37, "S31": 0.11, "H184": 0.08}}], "included_correction_for_periodic_images_eV": 0.0, "near_atoms_angstrom": {"H184": [0.0, 0.0, 0.0], "S31": [0.85, -0.49, 0.97], "S34": [-0.65, 2.22, 1.13], "S19": [-2.25, -0.54, 1.13], "Mo29": [-0.65, -1.47, 2.63], "Mo41": [0.95, 1.29, 2.63], "S47": [-0.62, -3.31, 1.13], "S5": [2.57, 2.21, 1.13], "Mo32": [-2.21, 1.29, 2.67], "Mo1": [2.61, -1.5, 2.77], "O139": [1.89, -0.96, -3.56], "O143": [-1.96, 0.87, -3.63], "S30": [0.94, -0.55, 4.15], "S16": [2.56, -3.29, 1.19], "S3": [4.13, -0.57, 1.18], "O105": [0.74, -3.35, -2.89], "S22": [-3.81, 2.2, 1.15], "S15": [2.54, -3.34, 4.27], "S2": [4.16, -0.53, 4.27]}}, "change of HSE06's formation energy in a cell of twice the area, eV": 0.0}, {"charge": "−1", "formation_energy_eV": {"HSE06": 3.24, "HISS": 3.32, "r²SCAN": 3.1}, "in_HSE06": {"net_spin_moment_mu_B": 0, "atoms": [{"atom": "H184", "bonds_angstrom": {"S31": 1.394}, "iao_charge": 0.02}], "new_bonds_angstrom": {"S31–H184": 1.39}, "largest_move_of_a_host_atom_angstrom": {"within 5 Å": 0.37, "beyond": 1.16}, "localised_orbitals": [{"eV": 1.63, "spin": "both", "filling": 1.0, "share_on_the_near_atoms": 0.72, "largest_shares": {"Mo1": 0.39, "S31": 0.07, "H184": 0.07}}], "included_correction_for_periodic_images_eV": -0.12, "near_atoms_angstrom": {"H184": [-0.14, 0.12, 0.01], "S31": [0.82, -0.43, 0.86], "S19": [-2.22, -0.51, 1.12], "S34": [-0.61, 2.25, 1.11], "Mo29": [-0.6, -1.41, 2.61], "Mo41": [0.97, 1.29, 2.59], "S47": [-0.56, -3.28, 1.13], "S5": [2.62, 2.22, 1.13], "Mo32": [-2.18, 1.32, 2.66], "O139": [1.89, -0.98, -3.56], "Mo1": [2.65, -1.47, 2.85], "O143": [-1.98, 0.86, -3.63], "S30": [0.97, -0.51, 4.16], "S16": [2.59, -3.23, 1.22], "S3": [4.14, -0.56, 1.21], "O105": [0.75, -3.37, -2.9], "S22": [-3.78, 2.24, 1.14]}}, "change of HSE06's formation energy in a cell of twice the area, eV": 0.16, "higher_forms_without_the_electronic_search": {"r²SCAN": [{"eV_higher": 0.52, "net_spin_moment_mu_B": 0, "new_bonds_angstrom": {"Si79–H184": 1.51}}, {"eV_higher": 0.6, "net_spin_moment_mu_B": 0, "new_bonds_angstrom": {"Si81–H184": 1.45}, "broken_bonds_angstrom": {"Si81–O164": 3.0}}, {"eV_higher": 0.69, "net_spin_moment_mu_B": 0, "new_bonds_angstrom": {"Si85–H184": 1.52}}, {"eV_higher": 0.77, "net_spin_moment_mu_B": 0, "new_bonds_angstrom": {"Si63–H184": 1.52}}]}}], "agreement_of_the_functionals": {"formation_energies_of_one_sign": "2 of 3"}, "run_times": ["r²SCAN relaxation in our DFT code, 24 runs (183 to 184 atoms): 63 to 1,994 s each on 16 vCPUs (AMD EPYC, AMD EPYC 9755, Intel Xeon).", "search of the defect's forms with the learned potential PET-MAD, 2 runs (184 atoms): 288 to 440 s each on 16 vCPUs (AMD EPYC).", "r²SCAN single point with a search for lower states in our DFT code, 4 runs (183 to 184 atoms): 199 to 1,095 s each on 16 vCPUs (AMD EPYC, Intel Xeon).", "r²SCAN rough single points on the proposed forms in our DFT code, 6 runs (184 atoms): 81 to 150 s each on 16 vCPUs (AMD EPYC, AMD EPYC 9755, Intel Xeon).", "relaxations with a learned potential, and not DFT, 6 runs (184 atoms): 6 to 17 s each on one shared H100.", "HSE06 relaxation in our DFT code, 5 runs (183 to 184 atoms): 333 to 943 s each on 16 vCPUs (AMD EPYC, Intel Xeon).", "HSE06 single point with a search for lower states in our DFT code, 7 runs (183 to 184 atoms): 909 to 2,693 s each on 16 vCPUs (AMD EPYC, AMD EPYC 9755, Intel Xeon).", "HISS single point with a search for lower states in our DFT code, 4 runs (183 to 184 atoms): 1,029 to 2,704 s each on 16 vCPUs (AMD EPYC, Intel Xeon).", "TASK single point with a search for lower states in our DFT code, 4 runs (183 to 184 atoms): 174 to 447 s each on 16 vCPUs (AMD EPYC, Intel Xeon).", "HSE06 relaxation in our DFT code (366 atoms): 61 s on one H200.", "HSE06 relaxation in our DFT code, 3 runs (367 atoms): 953 to 1,622 s each on 32 vCPUs (AMD EPYC, Intel Xeon)."]}